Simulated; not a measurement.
{"formula": "Np(PO4)Cl", "space_group": "C2/m", "property": "orbital make-up of the electronic states", "method": {"name": "r²SCAN+U (U = 1 eV on Np), with Löwdin's projections of the states", "program": "dft", "known_error": "We haven't tested it with a U on an f shell, and without a U another choice of orbitals often changes a share by 10 to 60% of itself, and typically moves a centre by 0.1 eV, or by 0.3 for an early metal's d and 0.7 for a metal's p."}, "notes": ["The DFT code projects the states on free atoms' orbitals, made orthogonal by Löwdin's method, and our own script averages over energy, so counts and shares are approximate.", "A shell's centre is the mean energy of the middle 80% of its filled states, over all its element's atoms, and its marks are the means around their 10% and 90% points. Its count includes its share of the bonds, so a formally empty shell has one too.", "What a shell has below the lowest energy that is counted, as in the 2s bands of N, O and F, is left out, so its count can be short.", "Energies are from the valence-band top, and states are counted down to −12 eV. A shell may have gaps between its marks, so its centre is a mean and needn't be a level. Weight in a distant band can pull a mark far out, and the centre too.", "The U lowers the filled states of the shell that it acts on and raises the empty ones, so these figures depend on its size.", "In reality the 5f states of Np are much changed by spin–orbit coupling and by correlation, which are left out, so their figures are only a rough guide.", "The shares of the highest filled and the lowest empty state are means over any states that are degenerate with them. Those within 0.3 eV can differ, since a flatter band nearby can outweigh that state.", "The rest of the states lies in shells that aren't named, such as most elements' outer s, or in no orbital, as between the atoms. Most metals' empty p shells aren't projected on, so their neighbours' counts and shares take in part of that weight.", "The d shell of Np is wide enough to take in part of the neighbours' states, so its weight in the filled states can be too high.", "The remaining notes are on the crystal's structure and ground state.", "The ground state's moments on neptunium are the spins alone, without the orbital moments that spin–orbit coupling brings. The real moments on neptunium, and their order, may be quite different, or they may vanish.", "r²SCAN+U can choose the wrong magnetic order, or give one to a crystal that really has none."], "caution": "The crystal's structure or ground state is in some doubt; see the notes after the results.", "values": {"filled_shells": {"Np 6d": {"electrons_per_atom": 1.4, "centre_eV": -3.92, "lower_mark_eV": -6.9, "upper_mark_eV": -1.5}, "Np 5f": {"electrons_per_atom": 3.6, "centre_eV": -0.87, "lower_mark_eV": -3.1, "upper_mark_eV": -0.2}, "P 3p": {"electrons_per_atom": 1.0, "centre_eV": -5.62, "lower_mark_eV": -6.3, "upper_mark_eV": -3.0}, "O 2p": {"electrons_per_atom": 4.9, "centre_eV": -3.28, "lower_mark_eV": -6.5, "upper_mark_eV": -1.0}, "Cl 3p": {"electrons_per_atom": 5.3, "centre_eV": -1.41, "lower_mark_eV": -3.0, "upper_mark_eV": -0.4}}, "shares_within_0.3_eV_of_the_valence_band_top_percent": {"Np 5f": 55, "Cl 3p": 22, "O 2p": 21, "Np 6d": 1, "the rest": 1}, "shares_within_0.3_eV_of_the_conduction_band_bottom_percent": {"Np 5f": 90, "O 2p": 4, "Cl 3p": 2, "Np 6d": 1, "the rest": 2}, "shares_of_the_highest_filled_state_percent": {"Np 5f": 51, "Cl 3p": 26, "O 2p": 21, "Np 6d": 1, "the rest": 1}, "shares_of_the_lowest_empty_state_percent": {"Np 5f": 93, "O 2p": 2, "Cl 3p": 2, "Np 6d": 1, "the rest": 2}}, "structure": {"cell": {"a": 9.715, "b": 6.899, "c": 6.486, "beta": 104.1}, "sites": [["Np", "4i", 0.2361, 0, 0.1523], ["P", "4i", 0.3649, 0, 0.7372], ["O", "4i", 0.2882, 0, 0.5027], ["O", "4i", 0.4757, 0, 0.2329], ["O", "8j", 0.1855, 0.3253, 0.1468], ["Cl", "4i", 0.0215, 0, 0.7616]], "relaxed_in": "r²SCAN+U (U = 1 eV on Np)", "starting_structure": "a calculated one from the Alexandria database"}, "ground_state": {"method": "r²SCAN+U", "program": "dft", "energy_above_hull_meV_per_atom": 0, "magnetic_order": "antiferromagnetic"}, "notes_on_the_results": {"notes": ["The remaining notes are on the crystal's structure and ground state.", "The electrons with a U may settle in several states, and this is the lowest that a search found in this cell."]}, "run_times": {"this_property": ["r²SCAN+U single point with density of states (28 atoms, 75 k-points, 500-point k-mesh for the density of states, spin-polarised): 98 s on 16 vCPUs (Intel Xeon)."]}}